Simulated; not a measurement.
{"formula": "Mg8In", "space_group": "I4/mmm", "property": "relaxed structure and formation energy", "method": {"name": "r²SCAN", "program": "dft", "known_error": "On alloys and other crystals with few anions or none in our tests, it missed measured formation enthalpies by 0.05 eV per atom and volumes by 1.5% on average. Its competing phases and elements may have used one too. Put on one zero, their energies agreed within 0.13 meV per atom in nine of ten, but about one magnetic run in fifty ended in another state."}, "notes": ["A learned potential took the relaxation's first steps, and DFT finished it. No distortion of lower symmetry was looked for, except any that an order of spins or orbitals brings, so the crystal may be unstable against one.", "The hull is built from a list of measured and predicted phases of these elements, in the same method. Most of those were relaxed by a learned potential and then loosely by DFT, which in a few left the potential's cell as it was.", "The states at the Fermi level are averaged over about 0.1 eV.", "A label such as Mg1 counts that element's sites, in the structure's order.", "The formation energy is relative to hcp Mg and tetragonal In.", "Our list of phases has no other structure of this formula, so none was compared."], "structure": {"cell": {"a": 9.488, "c": 4.496}, "sites": [["Mg", "8h", 0.3346, 0.3346, 0], ["Mg", "8i", 0.3318, 0, 0], ["In", "2a", 0, 0, 0]], "relaxed_in": "r²SCAN", "before_relaxation": {"source": "a calculated one from the Alexandria database", "space_group": "I4/mmm", "cell": {"a": 9.507, "c": 4.582}, "sites": [["Mg", "8h", 0.3341, 0.3341, 0], ["Mg", "8i", 0.3323, 0, 0], ["In", "2a", 0, 0, 0]]}}, "values": {"formation_energy_eV_per_atom": -0.04, "energy_above_hull_meV_per_atom": 10, "cohesive_energy_eV_per_atom": 1.83, "band_gap_eV": 0.0, "states_at_fermi_level_per_eV_per_atom": 0.36, "unenhanced_sommerfeld_coefficient_mJ_per_K2_per_mol_of_atoms": 0.85, "density_g_per_cm3": 2.54, "volume_Å3_per_atom": 22.49, "magnetic_order": "none", "dimensions_of_bonding": 3, "is_polar": false, "nearest_neighbours_Å": {"Mg–Mg": 3.14, "Mg–In": 3.15}, "neighbours": {"Mg1": "10 Mg at 3.14 to 3.20 Å and 2 In at 3.16 Å [cuboctahedron]", "Mg2": "1 In at 3.15 Å and 11 Mg (4 at 3.16, 2 at 3.18 and 5 at 3.19 Å) [cuboctahedron]", "In": "12 Mg (4 at 3.15 and 8 at 3.16 Å) [cuboctahedron]"}, "lowest_mixture_of_other_formulas": [{"formula": "Mg", "share_of_atoms": 0.556}, {"formula": "Mg3In", "space_group": "Pm-3m", "share_of_atoms": 0.444, "formation_energy_eV_per_atom": -0.111, "structure_is_from": "the Materials Project"}], "energy_above_that_mixture_meV_per_atom": 10}, "notes_on_the_results": {"notes": ["The relaxed crystal is itself among the listed phases, one from Alexandria.", "No moments survive from a start with parallel spins."]}, "run_times": {"relaxation_and_ground_state": ["The learned potential PET-MAD, first guess at the structure, which DFT may not use (9 atoms): 16 s on 4 vCPUs (AMD EPYC).", "r²SCAN single point, 4 runs (9 atoms): from 5 s (160 k-points, light settings) to 20 s (648 k-points) on 4 vCPUs (AMD EPYC), summing to 51 s.", "r²SCAN relaxation (9 atoms, 180 k-points, 5 steps): 13 s on 4 vCPUs (AMD EPYC).", "r²SCAN single point with band energies (9 atoms, 320 k-points, bands at 129 k-points): 6 s on 16 vCPUs (AMD EPYC).", "Together these used 6.9 vCPU-minutes."]}}